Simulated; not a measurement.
{"formula": "YSc2S2", "space_group": "R-3m", "property": "band gap", "method": {"name": "HSE06, without phonons or spin–orbit coupling", "program": "dft", "known_error": "In our tests HSE06 left no gap in two magnets that are measured to have one of about 1 eV or more."}, "notes": ["The calculation keeps the crystal's symmetry, so it could miss a gap that needs orbitals or charges to order, or atoms to pair."], "caution": "The crystal's structure or ground state is in some doubt; see the notes after the results.", "structure": {"cell": {"a": 3.683, "c": 26.965}, "sites": [["Y", "3a", 0, 0, 0], ["Sc", "6c", 0, 0, 0.2145], ["S", "6c", 0, 0, 0.3967]], "relaxed_in": "r²SCAN", "starting_structure": "a calculated one from the Alexandria database"}, "values": {"band_gap_eV": 0.0, "sizes_of_the_largest_moments_within_atomic_spheres_μB": {"Sc": 0.15}}, "ground_state": {"method": "r²SCAN", "program": "dft", "energy_above_hull_meV_per_atom": 38, "band_gap_eV": 0.0, "magnetic_order": "ferromagnetic", "kind_of_order_is_decided_in_this_method": false}, "notes_on_the_results": {"notes": ["Neither spin has a gap at the Fermi level in HSE06.", "The remaining notes are on the crystal's structure and ground state.", "The magnetic order is undecided, since the lowest states are too close to rank with confidence. DFT often gives a metal weak moments that the real one lacks, so this one's may not be real."]}, "run_times": {"this_property": ["HSE06 single point with band energies (5 atoms, 169 k-points, bands at 11 k-points, spin-polarised): 38 s on 16 vCPUs (AMD EPYC)."]}}